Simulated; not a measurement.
{"material": "La6Ge3I5", "space_group": "C2/m (12)", "method": "Plane-wave PAW DFT in our DFT code, on a perfect, fully ordered crystal, which may really be disordered, or stable only at another pressure or temperature. The main method, r²SCAN, relaxed it at 0 K within its space group, and searched its primitive cell for a lower electronic or magnetic state. Its Fermi surface is in r²SCAN, PBEsol, LAK (the meta-GGA of Lebeda, Aschebrock and Kümmel), HSE06 and r²SCAN with spin–orbit coupling, all from that structure and any moments, with no further search. Spin–orbit coupling is left out unless it's named. The interpolated bands were cut into sheets at a row of energies, for a thermal mean at 295 K, and Chambers's formula was summed over the electrons' semiclassical orbits on them, without magnetic breakdown. Except in any section on phonons, the scattering isn't calculated. Every state is assumed to have either the same mean free path λ or the same relaxation time, whose size then cancels from the weak-field Hall coefficient. In r²SCAN with spin–orbit coupling the sheets are the program's coarser ones, since the run with the usual ones failed. The Hall tensors for assumed scattering in r²SCAN, PBEsol, LAK, HSE06 and r²SCAN with spin–orbit coupling, at 295 and 0 K, and any bands' parts of them, come instead from further runs, in which our own code summed the weak-field limit of Chambers's formula over the sheets' triangles, with no orbits. Those sheets were cut at the usual accuracy.", "definitions": "The Hall tensor R is that of E = (R B) × J, and is negative for electrons. Its mean is a third of its trace. The Hall density is 1/|eR|, from that mean, and counts the carriers only for a single round pocket. ρλ is the resistivity times an equal path, and its mean is that of the mean conductivity. The Hall mobility is the size of the mean R over the mean resistivity, so in an anisotropic metal it mixes directions. It's left out where the anisotropy is extreme, or puts it above the mobility for every choice of axes. The ballistic conductance is per area of the named plane. x lies along a, y in the plane of a and b, and z at right angles to both.", "tests": "Our tests, as shares of a Hall tensor's largest component (or of 0.5e-10 m³/C, if that is more), for assumed scattering: in the main method, finer meshes and sheets moved about 4,000 metals' tensors at 0 K by a median 0.3%, about one in 100 by over 10%, and the worst by 56%. Our own sum over the triangles stands in for the orbits where the usual sheets failed, where ρλ differs over tenfold between directions, or where the tensors at 0 and 295 K lie very far apart. In PBEsol, VASP with BoltzTraP2 repeated 131 cells of up to 8 atoms within a median 2.5% for equal paths and 5% for equal times, though a tenth were over about 20% off, and the worst 73%. The finer settings moved the mean transverse magnetoresistance at 100 T nm by a median 0.3% of itself and up to 20%, where it's over 0.001%. HSE06's k-mesh is twice as coarse as the others', and neither it nor the phonons' meshes were tested.", "lab_check": "Our Hall coefficients missed their lab check, which was fixed beforehand for equal paths. In 15 nonmagnetic compounds at room temperature, two of them silicides and none an aluminide, the main method's differed from the measured ones by a median 59%, with one sign wrong, and 5 of 14 elements' signs were wrong too. For equal times the compounds' differed by 57%, with no sign wrong. With the phonons' own scattering they differed by 39%, with no sign wrong, in the 14 that gave a value. Most of the measurements are of films or were read off figures, and three doubtful ones were left out. Other studies of three of our worst misses, which we looked for only afterwards, differ from those used by up to tenfold and lie nearer to ours, so these figures may overstate our errors up to twofold.", "doubts": ["Dispersion may matter to its structure, and was left out, so any weakly bound layers or chains may lie too far apart.", "Some of these results are doubtful; see the notes after them."], "with_the_phonons'_scattering": "Its phonons weren't calculated, so its stability is unchecked too.", "Hall_coefficient_at_295_K_for_assumed_scattering_1e-10_m3_C": {"r²SCAN": {"equal_mean_free_paths": {"xx": -24.1, "xz": 2.23, "yy": -27.4, "zx": 0.173, "zz": -20.1, "mean": -23.9}, "equal_relaxation_times": {"xx": -34.7, "xz": 4.12, "yy": -16.6, "zx": 0.205, "zz": -20.2, "mean": -23.8}}, "PBEsol": {"equal_mean_free_paths": {"xx": -23.9, "xz": -3.44, "yy": -39.2, "zx": -0.371, "zz": -20.1, "mean": -27.7}, "equal_relaxation_times": {"xx": -28.7, "xz": 2.51, "yy": -19.3, "zx": 0.101, "zz": -19.6, "mean": -22.6}}, "LAK": {"equal_mean_free_paths": {"xx": -24.7, "xz": 3.81, "yy": -29.2, "zx": 0.315, "zz": -20.4, "mean": -24.7}, "equal_relaxation_times": {"xx": -35.7, "xz": 4.53, "yy": -16.5, "zx": 0.196, "zz": -20.2, "mean": -24.1}}, "HSE06": {"equal_mean_free_paths": {"xx": -25.0, "xz": 4.92, "yy": -35.8, "zx": 0.358, "zz": -19.8, "mean": -26.9}, "equal_relaxation_times": {"xx": -34.9, "xz": 5.4, "yy": -16.6, "zx": 0.238, "zz": -20.0, "mean": -23.8}}, "r²SCAN with spin–orbit coupling": {"equal_mean_free_paths": {"xx": -24.0, "xz": 2.29, "yy": -28.5, "zx": 0.18, "zz": -20.1, "mean": -24.2}, "equal_relaxation_times": {"xx": -34.7, "xz": 4.11, "yy": -16.9, "zx": 0.209, "zz": -20.3, "mean": -24.0}}}, "its_mean_for_equal_paths": {"sign": "All 5 methods with a value have it negative, though they share that assumption.", "range_across_methods_1e-10_m3_C": 3.8, "as_percent_of_their_mean_size": 15.0}, "from_that_mean": {"r²SCAN": {"sign": "as of electrons", "Hall_density_1e22_per_cm3": 0.262, "Hall_density_per_atom": 0.0975, "Hall_mobility_for_each_nm_of_path_cm2_V_s": 3.29}, "PBEsol": {"sign": "as of electrons", "Hall_density_1e22_per_cm3": 0.225, "Hall_density_per_atom": 0.0838, "Hall_mobility_for_each_nm_of_path_cm2_V_s": 3.96}, "LAK": {"sign": "as of electrons", "Hall_density_1e22_per_cm3": 0.252, "Hall_density_per_atom": 0.094, "Hall_mobility_for_each_nm_of_path_cm2_V_s": 3.37}, "HSE06": {"sign": "as of electrons", "Hall_density_1e22_per_cm3": 0.232, "Hall_density_per_atom": 0.0866, "Hall_mobility_for_each_nm_of_path_cm2_V_s": 3.65}, "r²SCAN with spin–orbit coupling": {"sign": "as of electrons", "Hall_density_1e22_per_cm3": 0.258, "Hall_density_per_atom": 0.0962, "Hall_mobility_for_each_nm_of_path_cm2_V_s": 3.34}}, "by_band_in_r²SCAN_for_equal_paths": {"about": "The bands near the Fermi level, upwards in energy, but for those with next to no part. Two that a screw axis sticks together on a face of the zone count as one.", "bands": [{"percent_of_the_conductivity": 87.4, "part_of_the_mean_Hall_coefficient_1e-10_m3_C": 0.462}, {"percent_of_the_conductivity": 12.6, "part_of_the_mean_Hall_coefficient_1e-10_m3_C": -24.3}]}, "magnetoresistance": {"about": "The rise of the resistivity in a field, in % and to no finer than 0.001, for equal paths. It depends only on the field times the path. A mean is over fields and currents along x, y and z. These values have no lab check.", "transverse_mean": {"r²SCAN": {"100 T nm": 2.9, "1000 T nm": 75.0}, "PBEsol": {"100 T nm": 2.7, "1000 T nm": 71.0}, "LAK": {"100 T nm": 2.9, "1000 T nm": 77.0}, "HSE06": {"100 T nm": 3.0, "1000 T nm": 79.0}, "r²SCAN with spin–orbit coupling": {"100 T nm": 2.8, "1000 T nm": 75.0}}, "longitudinal_mean": {"r²SCAN": {"100 T nm": 0.99, "1000 T nm": 13.0}, "PBEsol": {"100 T nm": 1.1, "1000 T nm": 15.0}, "LAK": {"100 T nm": 1.1, "1000 T nm": 13.0}, "HSE06": {"100 T nm": 1.1, "1000 T nm": 13.0}, "r²SCAN with spin–orbit coupling": {"100 T nm": 0.94, "1000 T nm": 13.0}}, "in_r²SCAN_at_100_T_nm": {"field along x": {"current along x": 0.44, "current along y": 0.1, "current along z": 3.4}, "field along y": {"current along x": 2.0, "current along y": 0.094, "current along z": 2.5}, "field along z": {"current along x": 8.8, "current along y": 0.41, "current along z": 2.4}}}, "Fermi_surface": {"r²SCAN": {"rho_lambda_1e-16_ohm_m2": {"xx": 57.5, "xz": -9.24, "yy": 45.5, "zx": -9.24, "zz": 517.0, "mean": 72.5}, "mean_speed_1e5_m_s": 4.31, "ballistic_conductance_1e15_S_m2": {"(001)": 0.0353, "(100)": 0.095, "(010)": 0.136, "(110)": 0.134, "(101)": 0.0593, "(011)": 0.128, "(111)": 0.12}}, "PBEsol": {"rho_lambda_1e-16_ohm_m2": {"xx": 53.2, "xz": -7.02, "yy": 45.0, "zx": -7.02, "zz": 569.0, "mean": 70.1}, "mean_speed_1e5_m_s": 4.15, "ballistic_conductance_1e15_S_m2": {"(001)": 0.0345, "(100)": 0.0995, "(010)": 0.137, "(110)": 0.136, "(101)": 0.0606, "(011)": 0.129, "(111)": 0.122}}, "LAK": {"rho_lambda_1e-16_ohm_m2": {"xx": 59.4, "xz": -10.7, "yy": 45.1, "zx": -10.7, "zz": 562.0, "mean": 73.4}, "mean_speed_1e5_m_s": 4.38, "ballistic_conductance_1e15_S_m2": {"(001)": 0.0336, "(100)": 0.0924, "(010)": 0.136, "(110)": 0.134, "(101)": 0.0573, "(011)": 0.128, "(111)": 0.12}}, "HSE06": {"rho_lambda_1e-16_ohm_m2": {"xx": 59.1, "xz": -11.6, "yy": 45.0, "zx": -11.6, "zz": 634.0, "mean": 73.5}, "mean_speed_1e5_m_s": 5.13, "ballistic_conductance_1e15_S_m2": {"(001)": 0.0314, "(100)": 0.0921, "(010)": 0.136, "(110)": 0.134, "(101)": 0.0563, "(011)": 0.128, "(111)": 0.12}}, "r²SCAN with spin–orbit coupling": {"rho_lambda_1e-16_ohm_m2": {"xx": 57.5, "xz": -9.38, "yy": 45.4, "zx": -9.38, "zz": 520.0, "mean": 72.5}, "mean_speed_1e5_m_s": 4.3, "ballistic_conductance_1e15_S_m2": {"(001)": 0.0352, "(100)": 0.0949, "(010)": 0.136, "(110)": 0.134, "(101)": 0.0592, "(011)": 0.128, "(111)": 0.12}}}, "at_0_K": {"Hall_coefficient_1e-10_m3_C": {"r²SCAN": {"equal_mean_free_paths": {"xx": -10.7, "xz": -4.54, "yy": -55.4, "zx": -0.498, "zz": -13.5, "mean": -26.5}, "equal_relaxation_times": {"xx": -32.8, "xz": 4.87, "yy": -20.2, "zx": 0.389, "zz": -19.1, "mean": -24.0}}, "PBEsol": {"equal_mean_free_paths": {"xx": -13.0, "xz": -1.46, "yy": -121.0, "zx": -0.145, "zz": -12.7, "mean": -48.9}, "equal_relaxation_times": {"xx": -25.2, "xz": 2.96, "yy": -32.1, "zx": 0.183, "zz": -18.6, "mean": -25.3}}, "LAK": {"equal_mean_free_paths": {"xx": -11.3, "xz": -4.61, "yy": -59.9, "zx": -0.478, "zz": -14.0, "mean": -28.4}, "equal_relaxation_times": {"xx": -34.0, "xz": 5.49, "yy": -20.4, "zx": 0.395, "zz": -18.6, "mean": -24.3}}, "HSE06": {"equal_mean_free_paths": {"xx": -13.6, "xz": -2.84, "yy": -69.1, "zx": -0.25, "zz": -15.8, "mean": -32.9}, "equal_relaxation_times": {"xx": -33.5, "xz": 6.33, "yy": -21.1, "zx": 0.411, "zz": -18.6, "mean": -24.4}}, "r²SCAN with spin–orbit coupling": {"equal_mean_free_paths": {"xx": -10.2, "xz": -4.89, "yy": -55.5, "zx": -0.531, "zz": -13.3, "mean": -26.3}, "equal_relaxation_times": {"xx": -32.7, "xz": 4.81, "yy": -21.1, "zx": 0.385, "zz": -19.1, "mean": -24.3}}}, "largest_change_of_a_component_with_finer_meshes_and_sheets_in_r²SCAN": {"equal_mean_free_paths": {"1e-10_m3_C": 0.17, "percent_of_the_largest_component": 0.3}, "equal_relaxation_times": {"1e-10_m3_C": 0.062, "percent_of_the_largest_component": 0.2}}}, "copper_calculated_likewise": {"Hall_coefficient_at_295_K_1e-10_m3_C": {"with_the_phonons'_scattering": {"r²SCAN": -0.399, "PBEsol": -0.389, "RPBE": -0.477}, "equal_mean_free_paths": {"r²SCAN": -0.357, "PBEsol": -0.358, "LAK": -0.35, "HSE06": -0.375}, "equal_relaxation_times": {"r²SCAN": -0.452, "PBEsol": -0.453, "LAK": -0.444, "HSE06": -0.472}}, "transverse_magnetoresistance_at_100_T_nm_percent": {"r²SCAN": 0.027, "PBEsol": 0.027, "LAK": 0.027, "HSE06": 0.028}}, "structure_in_r²SCAN": {"conventional_cell": {"lengths_A": [19.5701, 4.4657, 15.0998], "angles_deg": [90.0, 127.73, 90.0]}, "primitive_vectors_A": [[9.7851, -2.2329, 0.0], [9.7851, 2.2329, 0.0], [-9.241, 0.0, 11.9418]], "fractional_sites": [["La", 0.0698, 0.0698, 0.7113], ["La", 0.9302, 0.9302, 0.2887], ["La", 0.1827, 0.1827, 0.0501], ["La", 0.8173, 0.8173, 0.9499], ["La", 0.4529, 0.4529, 0.8333], ["La", 0.5471, 0.5471, 0.1667], ["Ge", 0.0, 0.0, 0.0], ["Ge", 0.3725, 0.3725, 0.1257], ["Ge", 0.6275, 0.6275, 0.8743], ["I", 0.5, 0.5, 0.5], ["I", 0.1268, 0.1268, 0.3748], ["I", 0.8732, 0.8732, 0.6252], ["I", 0.2486, 0.2486, 0.7405], ["I", 0.7514, 0.7514, 0.2595]]}, "notes_on_the_results": {"doubts": ["In r²SCAN its ρλ differs 11-fold between directions, so a polycrystal's Hall coefficient can lie far from this mean."]}, "run_times": ["relaxation of the crystal in our DFT code, with no result as it ran out of memory: 1,212 s on 32 vCPUs (Intel Xeon).", "relaxation of the crystal in our DFT code, with no result as it ran out of memory: 1,349 s on 60 vCPUs (AMD EPYC).", "r²SCAN relaxation of the crystal, with a search for lower electronic states, in our DFT code (14 atoms): 894 s on 32 vCPUs (Intel Xeon).", "r²SCAN Fermi sheets at 295 K, with their orbits in a magnetic field, in our DFT code (14 atoms): 682 s on 16 vCPUs (AMD EPYC).", "r²SCAN Fermi sheets at 0 K, with their orbits in a magnetic field, in our DFT code, 2 runs (14 atoms): 201 to 320 s each on 16 vCPUs (AMD EPYC, Intel Xeon).", "PBEsol Fermi sheets at 295 K, with their orbits in a magnetic field, in our DFT code (14 atoms): 340 s on 16 vCPUs (AMD EPYC 9R45).", "PBEsol Fermi sheets at 0 K, with their orbits in a magnetic field, in our DFT code (14 atoms): 268 s on 16 vCPUs (Intel Xeon).", "LAK Fermi sheets at 295 K, with their orbits in a magnetic field, in our DFT code (14 atoms): 835 s on 16 vCPUs (AMD EPYC).", "LAK Fermi sheets at 0 K, with their orbits in a magnetic field, in our DFT code (14 atoms): 462 s on 16 vCPUs (Intel Xeon).", "HSE06 Fermi sheets at 295 K, with their orbits in a magnetic field, in our DFT code (14 atoms): 1,254 s on 16 vCPUs (AMD EPYC).", "HSE06 Fermi sheets at 0 K, with their orbits in a magnetic field, in our DFT code (14 atoms): 799 s on 16 vCPUs (AMD EPYC).", "r²SCAN with spin–orbit coupling Fermi sheets at 295 K, with their orbits in a magnetic field, in our DFT code, in which at least one calculation stopped for want of memory, 2 runs: 437 to 450 s each on 16 vCPUs (Intel Xeon).", "r²SCAN with spin–orbit coupling Fermi sheets at 295 K, with their orbits in a magnetic field, in our DFT code (14 atoms): 429 s on 32 vCPUs (AMD EPYC 9755).", "r²SCAN with spin–orbit coupling Fermi sheets at 0 K, with their orbits in a magnetic field, in our DFT code, in which at least one calculation stopped for want of memory: 662 s on 16 vCPUs (Intel Xeon).", "r²SCAN with spin–orbit coupling Fermi sheets at 0 K, with their orbits in a magnetic field, in our DFT code (14 atoms): 322 s on 32 vCPUs (AMD EPYC).", "r²SCAN Fermi sheets at 295 K, for the sum over their triangles, in our DFT code (14 atoms): 732 s on 16 vCPUs (AMD EPYC).", "PBEsol Fermi sheets at 295 K, for the sum over their triangles, in our DFT code (14 atoms): 749 s on 16 vCPUs (AMD EPYC).", "LAK Fermi sheets at 295 K, for the sum over their triangles, in our DFT code (14 atoms): 1,829 s on 16 vCPUs (Intel Xeon).", "HSE06 Fermi sheets at 295 K, for the sum over their triangles, in our DFT code (14 atoms): 3,095 s on 16 vCPUs (Intel Xeon).", "r²SCAN with spin–orbit coupling Fermi sheets at 295 K, for the sum over their triangles, in our DFT code, in which at least one calculation stopped for want of memory: 659 s on 16 vCPUs (Intel Xeon).", "r²SCAN with spin–orbit coupling Fermi sheets at 295 K, for the sum over their triangles, in our DFT code, in which at least one calculation stopped for want of memory: 337 s on 32 vCPUs (AMD EPYC).", "r²SCAN with spin–orbit coupling Fermi sheets at 295 K, for the sum over their triangles, in our DFT code (14 atoms): 2,844 s on 32 vCPUs (AMD EPYC).", "r²SCAN Fermi sheets at 0 K, for the sum over their triangles, in our DFT code (14 atoms): 569 s on 16 vCPUs (Intel Xeon)."]}